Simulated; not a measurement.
{"property": "XPS core-level shifts at a defect", "host": "silicon", "formula": "Si", "space_group": "Fd-3m", "defect": "Ge on a site of Si next to In on a site of Si", "symbol": "Ge_Si–In_Si(-1)", "charge": -1, "series": ["Core-level shifts of Ge in silicon", "Core-level shifts of In in silicon", "Core-level shifts of the host's atoms around a guest on a site of Si next to In on a site of Si in silicon"], "method": "Every value is calculated by DFT, and not measured, in the plane-wave PAW program VASP 6.6.1. The cell has 216 sites, on a lattice from r²SCAN in our DFT code, with one mean-value k-point, a cutoff of 410 eV, a finer grid for the density than usual and the PAW files Ge_d_GW, In_d and Si_GW. The start is the lowest state of this charge in an earlier search of many sites, shapes and spins, in r²SCAN and HSE06. Its relaxation is in the meta-GGA r²SCAN, as a closed shell. That state's bonds, charges and core levels are used to choose at most three atoms, within 5.5 Å of the defect. On that structure, r²SCAN, the screened hybrid HSE06 and the GGA PBEsol give each one's binding energy as the difference of two total energies (ΔSCF), without and with a whole core hole. Its electron leaves the cell, the valence electrons relax, and the atoms and the other core electrons are held. The hole has no spin, and there is no spin–orbit coupling. Such an energy holds a constant of the PAW file, so only its shift is given, from a reference in the same supercell. Our own code aligns each cell with the perfect one by its far atoms' core levels, and takes out the potential of a charged defect's images, as Kumagai and Oba's point charges (Phys. Rev. B 89, 195205) in the crystal's calculated static permittivity. The warm-ups start from neutral atoms' density, which in a charged cell draws a harmless warning from VASP's mixer (BRMIX).", "definitions": "A positive shift is to a higher binding energy. It's that between two peaks of one sample, with one Fermi level, in the limit of few defects. A defect that moves the Fermi level also moves all the peaks together, which isn't counted. A charged defect's own potential is counted, with no screening by free carriers or by a nearby defect of the other sign. The initial-state part is from the Kohn–Sham core level in the ground state, and the screening part is the rest, which is negative where the electrons screen the hole better than at the reference. The final state is the one that an SCF with a closed shell reached, and there are no satellites, widths or intensities. Few atoms lie beside a dilute defect, so a shift doesn't show that its peak could be seen. A small v is a vacancy.", "lab_check": "This method missed its lab check, whose mark was a mean miss of 25%. On 36 shifts of a host's atom with one or two known bonds changed, r²SCAN's mean miss was 0.63 eV, or 56% of the measured shifts' mean size (59% in HSE06 and 52% in PBEsol). Of the 34 that were measured at 0.3 eV or more, it gave 33 the right sign and 1 almost no shift, but it gave the smaller shift of Si–H in silicon the wrong sign. All are lines of O, C, Si, Ge or As, so no metal's line was checked, and none was measured at a lone defect in a bulk crystal. They are of the same bond at a surface, at an interface or in a film, where its strain, screening and charge differ. Our shift was too large in 13 of the 14 where our defect was charged (mostly O–H), and too small in 15 of the 22 where it was neutral. On 6 shifts between two forms of a guest, mostly in heavily doped or implanted samples, r²SCAN's mean miss was 2.55 eV (89%), with every sign right. Most of that miss is from two shifts in SiO₂ between forms of opposite charge, which it made about 2.5 times too large.", "known_error": "In our tests in r²SCAN, a cell about twice as large moved 35 shifts at 16 charged defects by a mean 0.02 eV (1.5% of their mean size) and at most 0.08, and 12 shifts at 6 neutral ones by a mean 0.04 eV (6%) and at most 0.15, at a deep defect in silicon. A cutoff of 600 eV with harder PAW files for the light elements moved 20 shifts by a mean 0.01 eV (0.7%). Like atoms' core levels in the perfect cells differ by up to 0.04 eV, and mostly by under 0.01, so a shift of under 0.1 eV means little. Searching 61 defects again, with three times the random moves, found a lower state at 7 of their 183 stable charges (4%).", "notes": ["With one k-point, atoms that should be alike beside a deep defect in silicon can differ in their places and shifts, and the most shifted of them is the one given. ", "In our tests on a few gas molecules, the frozen core of this PAW file for Si made Si 2p shifts about 10% larger than all-electron ΔSCF's in PySCF with bonds to F or Cl, and about 20% with bonds to O."], "lines": [{"line": "Ge 2p", "atom": "Ge1", "which": "the defect's own Ge", "neighbours_in_r²SCAN": "3 Si at 2.37 Å and 1 In at 2.55 Å", "against": "the line of Ge_Si(0) in the same crystal", "shift_eV": {"r²SCAN": -0.75, "HSE06": -0.76, "PBEsol": -0.68}, "agreement_between_methods": "The three methods agree on the sign. They span 0.08 eV, or 11% of their mean size.", "parts_in_r²SCAN_eV": {"initial_state": -0.69, "screening": -0.06}, "alignment_and_images_included_in_r²SCAN_eV": -0.19, "reference_sites_in_r²SCAN": [{"neighbours": "4 Si at 2.39 to 2.40 Å"}]}, {"line": "In 3d", "atom": "In2", "which": "the defect's own In", "neighbours_in_r²SCAN": "3 Si at 2.51 Å and 1 Ge at 2.55 Å", "against": "the line of In_Si(-1) in the same crystal", "shift_eV": {"r²SCAN": 0.02, "HSE06": 0.02, "PBEsol": 0.02}, "agreement_between_methods": "The three methods agree that it's within 0.1 eV of zero. They span 0.00 eV.", "parts_in_r²SCAN_eV": {"initial_state": 0.01, "screening": 0.01}, "alignment_and_images_included_in_r²SCAN_eV": -0.01, "reference_sites_in_r²SCAN": [{"neighbours": "4 Si at 2.52 Å"}]}, {"line": "Si 2p", "atom": "Si7", "which": "the Si whose bonds the defect changes most, or one of several such, which is on or near a site of its own, 2.5 Å from the nearest part of the defect", "neighbours_in_r²SCAN": "3 Si at 2.33 Å and 1 In at 2.51 Å", "against": "the line of Si in the perfect crystal", "shift_eV": {"r²SCAN": -0.83, "HSE06": -0.85, "PBEsol": -0.75}, "agreement_between_methods": "The three methods agree on the sign. They span 0.10 eV, or 12% of their mean size.", "parts_in_r²SCAN_eV": {"initial_state": -0.78, "screening": -0.05}, "alignment_and_images_included_in_r²SCAN_eV": -0.19, "reference_sites_in_r²SCAN": [{"neighbours": "4 Si at 2.36 Å"}]}], "structure_in_r²SCAN": {"shape": "One Ge lies on a 4-fold site of Si, with 3 Si at 2.37 Å and 1 In at 2.55 Å. One In lies on a 4-fold site of Si, with 3 Si at 2.51 Å and 1 Ge at 2.55 Å. Those two atoms are 2.55 Å apart.", "largest_force_eV_per_Å": 0.03, "triplet_above_the_closed_shell_at_this_structure_and_k_point_eV": 0.98, "nearest_and_most_shifted_atoms": {"columns": "atom, x, y and z (Å from the defect's middle), and initial-state shift (eV; Ge 2p, In 3d and Si 2p) from its own site in the perfect crystal, or for one of the defect's own atoms from its reference", "rows": ["Ge1 -0.735 0.736 0.735 -0.69", "In2 0.736 -0.736 -0.735 +0.01", "Si3 -2.064 2.063 -0.707 -0.29", "Si4 0.707 2.063 2.064 -0.29", "Si5 -2.063 -0.708 2.063 -0.29", "Si6 2.166 -2.165 0.754 -0.78", "Si7 -0.753 -2.165 -2.166 -0.78", "Si8 2.166 0.755 -2.166 -0.76", "Si9 -3.407 0.650 3.408 -0.27", "Si10 -3.408 3.409 0.650 -0.27", "Si11 -0.650 3.409 3.408 -0.27", "Si12 3.458 -0.687 -3.458 -0.32", "Si13 -0.655 3.377 -2.069 -0.23", "Si14 2.069 3.377 0.655 -0.23", "Si15 -3.376 -2.068 0.654 -0.23", "Si16 -0.654 -2.068 3.376 -0.23", "Si17 3.460 -3.461 -0.685 -0.32", "Si18 0.685 -3.461 -3.460 -0.32", "Si19 0.721 -3.457 2.047 -0.32", "Si20 -2.047 -3.457 -0.721 -0.32", "Si21 3.458 -0.722 2.049 -0.32"]}, "references": {"Ge_Si(0)": "One Ge lies on a 4-fold site of Si, with 4 Si at 2.39 to 2.40 Å.", "In_Si(-1)": "One In lies on a 4-fold site of Si, with 4 Si at 2.52 Å."}, "primitive_cell_Å": ["0.0000 2.7221 -2.7221", "-2.7221 -2.7221 0.0000", "0.0000 2.7221 2.7221"], "supercell_matrix": [[-3, -6, -3], [-3, 0, 3], [-3, 0, -3]], "nearest_image_Å": 16.3}, "run_times": ["r²SCAN relaxation in VASP, with core levels and a triplet's single point, 3 runs (216 atoms): 1,030 to 1,830 s each on 16 vCPUs (AMD EPYC, Intel Xeon).", "r²SCAN relaxation of the perfect cell in VASP, with core levels (216 atoms): 643 s on 16 vCPUs (AMD EPYC).", "r²SCAN single point in VASP, and its Bader charges in critic2 (216 atoms): 1,472 s on 16 vCPUs (AMD EPYC).", "r²SCAN single points without a core hole and with each, in VASP, from a semilocal warm-up, 4 runs (216 atoms): 648 to 5,127 s each on 16 vCPUs (AMD EPYC, Intel Xeon).", "HSE06 single point without a core hole, in VASP, from a semilocal warm-up, 4 runs (216 atoms): 1,165 to 1,990 s each on 16 vCPUs (AMD EPYC, Intel Xeon).", "HSE06 single point with a core hole, in VASP, from a semilocal warm-up, 6 runs (216 atoms): 1,073 to 1,985 s each on 16 vCPUs (AMD EPYC, Intel Xeon).", "PBEsol single points without a core hole and with each, in VASP, from a semilocal warm-up, 4 runs (216 atoms): 422 to 1,263 s each on 16 vCPUs (AMD EPYC).", "PBEsol single point without a core hole, in VASP, from a semilocal warm-up (216 atoms): 143 s on 16 vCPUs (Intel Xeon)."]}